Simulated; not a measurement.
{"formula": "La3Au2Zn2Ge4", "space_group": "Immm", "property": "Bader charges", "method": {"name": "r²SCAN, with Bader's analysis of the density", "program": "our DFT code", "known_error": "In our tests on over 100 crystals, our DFT code's and VASP's mean charges of an element differed by 0.01 e in the median, and by about 0.3 e at most, in perchlorates, where our DFT code's match a calculation with all the electrons."}, "notes": ["Sites are numbered by element in the order of the structure's list, and are given only where an element's atoms differ by 0.05 e or more.", "A Bader charge is not an oxidation state: in a salt it's usually smaller, and in an alloy it also counts how the atoms share the space.", "Our own script averages the atoms' charges, and gives any maximum of the density on a bond between two like atoms of a non-metal or metalloid to those atoms.", "Electrons between the atoms, as in an electride, count as an atom's unless the density has a maximum there.", "The values leave out spin–orbit coupling."], "values": {"mean_charges_e": {"La": 1.59, "Au": -1.16, "Zn": 0.08, "Ge": -0.65}, "charges_of_unlike_sites_e": {"Ge1": -0.56, "Ge2": -0.75}, "mean_basin_volumes_Å3": {"La": 22.6, "Au": 26.7, "Zn": 16.0, "Ge": 22.3}}, "structure": {"cell": {"a": 4.284, "b": 4.401, "c": 25.734}, "sites": [["La", "2a", 0, 0, 0], ["La", "4j", 0.5, 0, 0.3528], ["Au", "4j", 0.5, 0, 0.0961], ["Zn", "4i", 0, 0, 0.2504], ["Ge", "4i", 0, 0, 0.4514], ["Ge", "4j", 0.5, 0, 0.1949]], "relaxed_in": "r²SCAN", "starting_structure": "a calculated one from the Open Quantum Materials Database"}, "ground_state": {"method": "r²SCAN", "program": "our DFT code", "energy_above_hull_meV_per_atom": 0, "magnetic_order": "none"}, "run_times": {"this_property": ["Our DFT code, r²SCAN single point with Bader charges (11 atoms, 400 k-points): 16 s on 16 vCPUs (AMD EPYC)."]}}